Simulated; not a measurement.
{"material": "amorphous SiO₂/largely crystalline HfO₂ with an oxide layer of 50% La and 50% Lu, at 3.6×10¹⁴ cations/cm²", "family": "thinner and thicker dipole layers between amorphous silica and largely crystalline hafnia", "design": {"dopant": "Lu", "codopant": "La", "share": 50, "cations": 4}, "added_cations_1e14_per_cm2": {"La": 1.81, "Lu": 1.81}, "method": "Learned potentials made this structure. NEP89 quenched the two films, and PET-MAD relaxed them, and then, with every mass set to 25 u, melted the middle of the stack at 5000 K, held it at 3200 K for 4.5 ps, cooled it to 1400 K in 9 ps and then to 100 K, and relaxed it. r²SCAN at 500 eV (PAW, Γ point, dipole correction) then relaxed it for up to 12 steps, towards 0.12 eV/Å. Atoms tagged 0 stayed where the potentials put them, and those tagged 2 moved as one body. The undoped stacks' and crystalline oxides' values were calculated beforehand in the DFT code, with the same PAW files. A threshold shift is the vacuum step of a blank, which is the same stack with a layer of HfO₂, less this stack's. The blank's layer has as many cations as this one. What HSE06 adds to the blank is taken from a blank with eight. No cell was tested for whether bonds still join the silica to the hafnia.", "check_against_measurements": "At this dose the method failed its check. With La, Al and Y, mean shifts from the blank were 0.165 V off, where predicting no shift gives 0.166, though the three came out in the measured order. From the stack with no layer, which wasn't the check's zero, they were 0.05 V off. The measured values were interpolated or scaled from other doses, and the other elements and quantities are unchecked at this one. Measured with La alone, in other stacks: −55 mV for each 10¹⁴/cm² (Suarez-Segovia et al., IEEE Electron Device Letters), and −0.35 V from a cap of unknown dose (Sato et al., VLSI Symposium 2008). No measured shift was compared for Lu.", "limits": "There is no silicon channel, gate metal or fixed charge, and the layer was put at the interface by hand. The potentials have no explicit long-range electrostatics. PET-MAD's energies favour large dipoles more than r²SCAN's do, so it probably exaggerates differences between layers. The slab's free faces can set its gap. The melt's height is fixed by an assumed volume for each oxide, which the added thickness mostly repeats.", "note": "This is one small glass. Its step scatters from glass to glass by 0.6 to 1.2 V, depending on the layer, so only the mean of many is a prediction. A state's shares are as the DFT code divides it among the atoms, and another division would give other shares.", "zero_of_the_shifts": "The blank only adds HfO₂ to HfO₂, which should shift nothing, yet its vacuum step lies 0.21 ± 0.05 V from that of the stack with no layer, for an unknown cause. So the zero of these shifts is unsure by about that much, and those from the blank were mostly more negative than the measured ones.", "threshold_shift_of_all_cells_V": {"mean": -0.319, "standard_error": 0.07, "cells": 128, "mean_from_the_stack_with_no_layer": -0.106}, "r2SCAN": {"vacuum_step_hafnia_less_silica_eV": -0.845, "slab_gap_eV": 4.235, "highest_filled_state_shares": {"O": 0.96, "Si": 0.0, "Hf": 0.04, "Lu": 0.0, "La": 0.0}, "lowest_empty_state_shares": {"O": 0.41, "Si": 0.0, "Hf": 0.58, "Lu": 0.0, "La": 0.0}, "threshold_shift_V": -0.546, "largest_force_left_eV_per_angstrom": 0.116, "dopants": {"La": {"effective_coordination_number": 4.79, "oxygen_bond_angstrom": 2.397, "share_of_its_oxygens_on_Si": 0.44, "share_of_its_oxygens_on_Hf": 0.89}, "Lu": {"effective_coordination_number": 5.9, "oxygen_bond_angstrom": 2.248, "share_of_its_oxygens_on_Si": 0.25, "share_of_its_oxygens_on_Hf": 0.83}}, "Si_O_Si_bridges": 42, "oxygens_on_one_Si": 12, "O_O_bonds": 0}, "structure_from_the_learned_potentials": {"cell_angstrom": [10.5, 10.5, 28.0], "elements": "O O O O O O O O O O Si O O Si O Si O Si Si Si O O Si O Si Si O O O O O O O O O Si Si Si Si O O O O Si Si Si Si O O O O O O Si O Si Si Si O Si Si O O O Si O O O O O O O O O Hf O O Hf O O O O Hf Hf O Hf Hf O O O O O O O Hf Hf Hf O O O Hf O O O O Hf O O O O O Hf Hf O O O O Hf O O O Hf Hf O O Hf Hf O O O Hf O Hf O O Hf Hf O Hf O Hf O O O Lu O La O O O La Lu O O", "tags": "1111110101100110011011001100011111101000000011001010110101000101010000002122121222221111211211111221122111122212122222112121221122222111112122111111111111", "positions_angstrom": [[3.693, 4.178, 12.619], [5.354, 6.065, 13.455], [9.695, 10.014, 11.125], [1.34, 0.488, 10.144], [9.858, 4.076, 10.514], [9.713, 4.381, 13.172], [4.453, 9.65, 6.882], [8.131, 1.316, 12.276], [8.537, 1.467, 6.434], [8.866, 6.249, 11.405], [3.839, 2.541, 12.478], [7.376, 3.233, 5.121], [0.946, 4.693, 7.123], [1.785, 4.039, 15.862], [5.71, 0.093, 10.664], [6.876, 3.673, 9.044], [5.668, 2.308, 6.646], [5.948, 9.316, 11.597], [1.747, 2.066, 10.404], [7.638, 4.477, 6.162], [7.406, 4.817, 9.991], [6.978, 2.119, 9.527], [7.037, 1.801, 5.906], [3.736, 7.984, 8.941], [0.194, 4.04, 11.895], [10.406, 10.296, 9.684], [4.227, 7.091, 6.535], [0.634, 2.072, 6.714], [2.06, 8.692, 7.016], [1.175, 4.989, 17.036], [1.823, 5.024, 14.576], [5.403, 2.237, 12.497], [9.118, 9.974, 13.915], [0.894, 2.599, 11.719], [0.722, 7.404, 13.854], [10.15, 5.696, 7.146], [8.43, 5.392, 12.752], [1.544, 3.213, 7.452], [5.978, 0.838, 9.293], [6.539, 0.26, 5.529], [0.088, 8.867, 8.848], [5.784, 6.479, 8.511], [7.687, 3.846, 7.66], [4.573, 2.698, 7.772], [4.191, 5.706, 12.407], [4.877, 7.075, 9.725], [0.469, 8.68, 7.266], [9.09, 5.178, 6.021], [4.352, 5.968, 10.793], [5.279, 3.87, 8.686], [5.761, 8.031, 10.666], [10.352, 9.984, 6.49], [3.241, 2.118, 11.0], [8.651, 10.311, 12.391], [9.738, 0.863, 8.621], [1.582, 6.114, 13.397], [5.798, 6.813, 6.904], [8.936, 5.316, 10.065], [4.536, 1.378, 8.728], [9.944, 0.983, 7.02], [3.575, 8.362, 7.352], [8.137, 6.408, 13.948], [6.461, 5.6, 6.075], [0.692, 2.831, 15.708], [6.073, 9.755, 6.745], [4.907, 9.45, 12.851], [9.519, 5.755, 8.639], [6.605, 8.215, 6.593], [3.15, 3.108, 7.111], [6.627, 10.364, 8.161], [1.504, 2.949, 9.039], [10.481, 7.232, 6.749], [4.726, 1.368, 21.062], [6.071, 2.738, 18.044], [1.224, 8.089, 22.452], [1.221, 9.343, 20.868], [0.91, 0.148, 14.506], [6.473, 5.505, 21.351], [8.409, 4.248, 18.132], [1.226, 6.618, 21.064], [6.472, 4.13, 22.822], [8.22, 9.345, 20.869], [9.973, 5.506, 21.351], [4.726, 2.838, 22.453], [3.116, 1.66, 13.632], [1.159, 9.816, 18.643], [5.276, 2.711, 16.289], [10.015, 5.766, 19.307], [8.223, 6.621, 21.061], [6.392, 8.252, 15.268], [4.378, 8.592, 17.976], [1.227, 4.092, 20.872], [4.443, 0.804, 16.846], [6.43, 5.566, 19.276], [7.825, 2.584, 18.901], [1.304, 6.217, 18.578], [4.955, 6.748, 18.534], [2.975, 1.69, 22.879], [2.973, 4.131, 22.83], [3.254, 3.292, 16.124], [8.199, 6.272, 18.469], [9.969, 1.692, 22.879], [2.976, 6.942, 22.879], [7.276, 4.307, 12.59], [0.927, 0.393, 17.032], [7.099, 2.528, 13.452], [9.857, 10.475, 19.264], [6.473, 9.382, 22.827], [8.224, 1.373, 21.053], [4.724, 6.62, 21.06], [3.156, 5.876, 19.177], [9.971, 0.255, 21.352], [4.715, 10.342, 18.58], [6.472, 6.939, 22.878], [9.974, 6.941, 22.877], [4.73, 9.344, 20.867], [4.721, 4.093, 20.87], [2.973, 0.256, 21.351], [3.409, 9.638, 15.028], [1.538, 8.028, 17.965], [1.223, 1.368, 21.068], [5.33, 9.847, 14.801], [4.725, 8.089, 22.451], [8.697, 2.235, 14.786], [2.974, 9.382, 22.82], [8.224, 2.839, 22.448], [6.33, 6.176, 15.178], [9.384, 7.913, 17.967], [8.224, 4.097, 20.866], [6.478, 1.688, 22.876], [8.223, 8.09, 22.453], [9.972, 4.133, 22.823], [6.476, 0.253, 21.351], [2.872, 0.233, 19.223], [1.194, 5.306, 12.023], [8.222, 9.441, 18.5], [9.788, 0.822, 15.648], [8.136, 6.066, 16.422], [1.224, 2.841, 22.456], [8.907, 1.955, 17.405], [2.974, 5.503, 21.356], [9.969, 9.383, 22.824], [6.854, 7.933, 18.573], [6.609, 3.928, 15.316], [2.464, 1.104, 15.639], [6.035, 1.288, 14.945], [9.27, 7.98, 15.325], [3.005, 6.782, 12.909], [6.663, 0.31, 19.145], [8.592, 9.958, 16.555], [2.169, 9.442, 13.163], [8.979, 3.846, 16.146], [7.432, 9.249, 12.188], [5.111, 5.972, 16.744]]}, "structure_after_r2SCAN": {"cell_angstrom": [10.5, 10.5, 28.0], "elements": "O O O O O O O O O O Si O O Si O Si O Si Si Si O O Si O Si Si O O O O O O O O O Si Si Si Si O O O O Si Si Si Si O O O O O O Si O Si Si Si O Si Si O O O Si O O O O O O O O O Hf O O Hf O O O O Hf Hf O Hf Hf O O O O O O O Hf Hf Hf O O O Hf O O O O Hf O O O O O Hf Hf O O O O Hf O O O Hf Hf O O Hf Hf O O O Hf O Hf O O Hf Hf O Hf O Hf O O O Lu O La O O O La Lu O O", "tags": "1111110101100110011011001100011111101000000011001010110101000101010000002122121222221111211211111221122111122212122222112121221122222111112122111111111111", "positions_angstrom": [[3.722, 4.198, 12.564], [5.453, 6.046, 13.338], [9.744, 9.946, 11.088], [1.342, 0.517, 10.154], [9.846, 4.091, 10.557], [9.874, 4.606, 13.193], [4.453, 9.65, 6.882], [8.159, 1.254, 12.12], [8.537, 1.467, 6.434], [8.93, 6.34, 11.318], [3.964, 2.589, 12.342], [7.376, 3.233, 5.121], [0.946, 4.693, 7.123], [1.959, 4.183, 15.703], [5.716, 0.07, 10.645], [6.876, 3.673, 9.044], [5.668, 2.308, 6.646], [5.961, 9.312, 11.603], [1.76, 2.096, 10.406], [7.638, 4.477, 6.162], [7.411, 4.824, 9.98], [6.986, 2.115, 9.504], [7.037, 1.801, 5.906], [3.736, 7.984, 8.941], [0.277, 4.137, 11.876], [10.425, 10.298, 9.669], [4.227, 7.091, 6.535], [0.634, 2.072, 6.714], [2.06, 8.692, 7.016], [1.454, 5.164, 16.883], [1.942, 5.158, 14.413], [5.535, 2.4, 12.232], [9.198, 9.966, 13.816], [0.959, 2.682, 11.726], [0.837, 7.52, 13.659], [10.15, 5.696, 7.146], [8.542, 5.527, 12.696], [1.544, 3.213, 7.452], [5.978, 0.838, 9.293], [6.539, 0.26, 5.529], [0.088, 8.867, 8.848], [5.784, 6.479, 8.511], [7.687, 3.846, 7.66], [4.573, 2.698, 7.772], [4.269, 5.703, 12.318], [4.873, 7.066, 9.714], [0.469, 8.68, 7.266], [9.09, 5.178, 6.021], [4.382, 5.882, 10.695], [5.279, 3.87, 8.686], [5.685, 8.007, 10.723], [10.352, 9.984, 6.49], [3.276, 2.139, 10.92], [8.682, 10.261, 12.308], [9.738, 0.863, 8.621], [1.693, 6.224, 13.225], [5.798, 6.813, 6.904], [8.938, 5.323, 10.056], [4.536, 1.378, 8.728], [9.944, 0.983, 7.02], [3.575, 8.362, 7.352], [8.191, 6.602, 13.809], [6.461, 5.6, 6.075], [0.845, 3.001, 15.57], [6.073, 9.755, 6.745], [4.953, 9.528, 12.86], [9.519, 5.755, 8.639], [6.605, 8.215, 6.593], [3.15, 3.108, 7.111], [6.627, 10.364, 8.161], [1.504, 2.949, 9.039], [10.481, 7.232, 6.749], [4.965, 1.401, 20.847], [6.239, 2.711, 17.838], [1.463, 8.122, 22.237], [1.46, 9.376, 20.654], [1.004, 0.377, 14.224], [6.712, 5.538, 21.136], [8.602, 4.244, 17.901], [1.465, 6.651, 20.849], [6.711, 4.163, 22.607], [8.459, 9.378, 20.654], [10.213, 5.54, 21.137], [4.965, 2.871, 22.238], [3.354, 1.658, 13.51], [1.386, 9.929, 18.426], [5.436, 2.796, 16.084], [10.243, 5.759, 19.104], [8.462, 6.654, 20.846], [6.371, 8.321, 15.178], [4.702, 8.71, 17.751], [1.466, 4.125, 20.657], [4.616, 0.824, 16.588], [6.641, 5.588, 19.068], [8.029, 2.564, 18.647], [1.522, 6.353, 18.434], [5.185, 6.826, 18.372], [3.215, 1.723, 22.664], [3.212, 4.164, 22.615], [3.411, 3.392, 15.924], [8.425, 6.257, 18.284], [10.208, 1.724, 22.664], [3.215, 6.975, 22.664], [7.481, 4.364, 12.53], [1.027, 0.415, 16.79], [7.206, 2.543, 13.269], [10.074, 10.536, 19.062], [6.712, 9.415, 22.612], [8.463, 1.406, 20.838], [4.963, 6.653, 20.845], [3.377, 5.975, 18.997], [10.21, 0.288, 21.137], [4.952, 10.46, 18.373], [6.712, 6.972, 22.664], [10.213, 6.974, 22.663], [4.969, 9.377, 20.652], [4.96, 4.126, 20.656], [3.212, 0.289, 21.137], [3.367, 9.706, 14.94], [1.811, 8.148, 17.799], [1.462, 1.401, 20.854], [5.309, 9.941, 14.829], [4.964, 8.122, 22.236], [8.876, 2.277, 14.508], [3.213, 9.415, 22.606], [8.463, 2.872, 22.233], [6.437, 6.29, 15.04], [9.644, 7.909, 17.797], [8.463, 4.13, 20.651], [6.717, 1.721, 22.661], [8.462, 8.123, 22.238], [10.211, 4.166, 22.608], [6.715, 0.286, 21.136], [3.103, 0.317, 19.002], [1.284, 5.403, 11.859], [8.457, 9.431, 18.333], [9.865, 0.825, 15.411], [8.295, 6.116, 16.238], [1.463, 2.874, 22.241], [9.029, 1.953, 17.112], [3.214, 5.536, 21.141], [10.208, 9.416, 22.609], [7.103, 7.935, 18.414], [6.787, 3.97, 15.158], [2.532, 1.242, 15.464], [6.166, 1.367, 14.738], [9.488, 7.983, 15.233], [3.131, 6.847, 12.758], [6.919, 0.347, 18.933], [8.731, 9.932, 16.393], [2.289, 9.562, 12.982], [9.119, 3.886, 15.869], [7.47, 9.199, 12.112], [5.262, 5.994, 16.617]]}, "run_times": ["melt and quench of 2 cells with the learned potential PET-MAD, 64 runs (154 atoms): 2,233 to 4,545 s each on 4 vCPUs (AMD EPYC, Intel Xeon).", "r²SCAN relaxation, 128 runs (154 atoms): 103 to 852 s each on 16 vCPUs (AMD EPYC, Intel Xeon).", "HSE06 single point, 4 runs (154 atoms): 422 to 694 s each on 16 vCPUs (AMD EPYC)."]}